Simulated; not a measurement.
{"formula": "ScIr2Zn", "space_group": "P4/mmm", "property": "Bader charges", "method": {"name": "r²SCAN, with Bader's analysis of the density", "program": "our DFT code", "known_error": "In our tests on over 100 crystals, our DFT code's and VASP's mean charges of an element differed by 0.01 e in the median, and by about 0.3 e at most, in perchlorates, where our DFT code's match a calculation with all the electrons."}, "notes": ["A Bader charge is not an oxidation state: in a salt it's usually smaller, and in an alloy it also counts how the atoms share the space.", "Our own script averages the atoms' charges, and gives any maximum of the density on a bond between two like atoms of a non-metal or metalloid to those atoms.", "Electrons between the atoms, as in an electride, count as an atom's unless the density has a maximum there.", "The values leave out spin–orbit coupling."], "values": {"mean_charges_e": {"Sc": 1.63, "Ir": -1.09, "Zn": 0.55}, "mean_basin_volumes_Å3": {"Sc": 9.1, "Ir": 20.4, "Zn": 10.2}}, "structure": {"cell": {"a": 3.143, "c": 6.08}, "sites": [["Sc", "1a", 0, 0, 0], ["Ir", "2h", 0.5, 0.5, 0.2663], ["Zn", "1b", 0, 0, 0.5]], "relaxed_in": "r²SCAN", "starting_structure": "a calculated one from the Alexandria database"}, "ground_state": {"method": "r²SCAN", "program": "our DFT code", "energy_above_hull_meV_per_atom": 25, "magnetic_order": "none"}, "run_times": {"this_property": ["Our DFT code, r²SCAN single point with Bader charges (4 atoms, 3,388 k-points): 16 s on 4 vCPUs (AMD EPYC)."]}}